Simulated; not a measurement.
{"formula": "CaMg2WO6", "space_group": "R3", "property": "orbital make-up of the electronic states", "method": {"name": "r²SCAN, with Löwdin's projections of the states", "program": "our DFT code", "known_error": "In our tests on 61 crystals, our DFT code and VASP agreed within 0.05 eV on a centre and 1 point on a share nine times in ten, but another choice of orbitals often changes a share by 10 to 60% of itself, and typically moves a centre by 0.1 eV, or by 0.3 for an early metal's d and 0.7 for a metal's p."}, "notes": ["Our DFT code projects the states on free atoms' orbitals, made orthogonal by Löwdin's method, and our own script averages over energy, so counts and shares are approximate.", "A shell's centre is the mean energy of the middle 80% of its filled states, over all its element's atoms, and its marks are the means around their 10% and 90% points. Its count includes its share of the bonds, so a formally empty shell has one too.", "What a shell has below the lowest energy that is counted, as in the 2s bands of N, O and F, is left out, so its count can be short.", "Energies are from the valence-band top, and states are counted down to −12 eV. A shell may have gaps between its marks, so its centre is a mean and needn't be a level. Weight in a distant band can pull a mark far out, and the centre too.", "The shares of the highest filled and the lowest empty state are means over any states that are degenerate with them. Those within 0.3 eV can differ, since a flatter band nearby can outweigh that state.", "The rest of the states lies in shells that aren't named, such as most elements' outer s, or in no orbital, as between the atoms. Most metals' empty p shells aren't projected on, so their neighbours' counts and shares take in part of that weight.", "The empty d shell of Ca is projected on for the shares, and not for the counts.", "The d shell of Ca is wide enough to take in part of the neighbours' states, so its weight in the filled states can be too high.", "These states are calculated without spin–orbit coupling, which would split W 5d.", "The remaining notes are on the crystal's structure and ground state.", "In a wide-gap oxide of Ti, V, Nb, Ta, Mo or W, the gap in r²SCAN is typically 0 to 15% below the measured edge of absorption, by our tests.", "With spin–orbit coupling a gap in r²SCAN is usually too narrow, so it needn't be nearer the real one than the gap without."], "values": {"filled_shells": {"W 5d": {"electrons_per_atom": 3.0, "centre_eV": -4.22, "lower_mark_eV": -4.8, "upper_mark_eV": -2.7}, "O 2p": {"electrons_per_atom": 5.2, "centre_eV": -2.03, "lower_mark_eV": -4.4, "upper_mark_eV": -0.3}}, "shares_within_0.3_eV_of_the_valence_band_top_percent": {"O 2p": 96, "Ca 3d": 2, "the rest": 2}, "shares_within_0.3_eV_of_the_conduction_band_bottom_percent": {"W 5d": 64, "O 2p": 26, "Ca 3d": 3, "the rest": 8}, "shares_of_the_highest_filled_state_percent": {"O 2p": 97, "Ca 3d": 1, "the rest": 2}, "shares_of_the_lowest_empty_state_percent": {"W 5d": 64, "O 2p": 24, "Ca 3d": 3, "the rest": 10}}, "structure": {"cell": {"a": 5.282, "c": 14.267}, "sites": [["Ca", "3a", 0, 0, 0], ["Mg", "3a", 0, 0, 0.217], ["Mg", "3a", 0, 0, 0.7192], ["W", "3a", 0, 0, 0.5173], ["O", "9b", 0.0258, 0.3445, 0.121], ["O", "9b", 0.0767, 0.7054, 0.2761]], "relaxed_in": "r²SCAN", "starting_structure": "a calculated one from the Alexandria database"}, "ground_state": {"method": "r²SCAN", "program": "our DFT code", "energy_above_hull_meV_per_atom": 83, "magnetic_order": "none"}, "run_times": {"this_property": ["Our DFT code, r²SCAN single point with density of states, 2 runs (10 atoms, 6×6×6 k-mesh, 13×13×13 k-mesh for the density of states): 19 to 25 s each on 16 vCPUs (AMD EPYC).", "Of these, the runs added for the analysis of the shells (methods run: r²SCAN) used 6.7 vCPU-minutes.", "Of these, the runs added for the analysis of the band edges (methods run: r²SCAN) used 5.1 vCPU-minutes.", "A calculation may also rest on runs that weren't added for it."]}}